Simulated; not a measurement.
{"formula": "Y3Ni6Ge2", "space_group": "Im-3m", "property": "orbital make-up of the electronic states", "method": {"name": "r²SCAN, with Löwdin's projections of the states", "program": "our DFT code", "known_error": "In our tests on 61 crystals, our DFT code and VASP agreed within 0.05 eV on a centre and 1 point on a share nine times in ten, but another choice of orbitals often changes a share by 10 to 60% of itself, and typically moves a centre by 0.1 eV, or by 0.3 for an early metal's d and 0.7 for a metal's p."}, "notes": ["Our DFT code projects the states on free atoms' orbitals, made orthogonal by Löwdin's method, and our own script averages over energy, so counts and shares are approximate.", "A shell's centre is the mean energy of the middle 80% of its filled states, over all its element's atoms, and its marks are the means around their 10% and 90% points. Its count includes its share of the bonds, so a formally empty shell has one too.", "Energies are from the Fermi level, and states are counted down to −12 eV, or −17 for Y 4d, Ge 4s and Ge 4p. A shell may have gaps between its marks, so its centre is a mean and needn't be a level. Weight in a distant band can pull a mark far out, and the centre too.", "Densities of states are of both spins, and are converged to about 5%, except beside narrow peaks and in dips. Those at the Fermi level are averaged over about 0.1 eV, so beside a steep edge they take in its tail.", "The rest of the states lies in shells that aren't named, such as most elements' outer s, or in no orbital, as between the atoms. Most metals' empty p shells aren't projected on, so their neighbours' counts and shares take in part of that weight.", "The d shell of Y is wide enough to take in part of the neighbours' states, so its weight in the filled states and at the Fermi level can be too high."], "structure": {"cell": {"a": 8.81}, "sites": [["Y", "12e", 0.2882, 0, 0], ["Ni", "24h", 0, 0.3338, 0.3338], ["Ge", "8c", 0.25, 0.25, 0.25]], "relaxed_in": "r²SCAN", "starting_structure": "a calculated one from the Alexandria database"}, "values": {"filled_shells": {"Y 4d": {"electrons_per_atom": 2.2, "centre_eV": -2.44, "lower_mark_eV": -6.2, "upper_mark_eV": -0.4}, "Ni 3d": {"electrons_per_atom": 8.9, "centre_eV": -2.0, "lower_mark_eV": -3.4, "upper_mark_eV": -0.9}, "Ge 4s": {"electrons_per_atom": 1.4, "centre_eV": -9.61, "lower_mark_eV": -10.4, "upper_mark_eV": -5.1}, "Ge 4p": {"electrons_per_atom": 3.2, "centre_eV": -3.72, "lower_mark_eV": -5.8, "upper_mark_eV": -0.7}}, "states_at_the_fermi_level_per_eV_per_atom": 0.3, "mean_states_per_eV_per_atom_in_ranges_from_the_fermi_level": {"−1.5 to 0 eV": 1.36, "−0.3 to 0 eV": 0.58, "0 to 0.3 eV": 0.8, "0 to 1.5 eV": 0.49}, "shares_at_the_fermi_level_percent": {"Ni 3d": 54, "Ge 4p": 19, "Y 4d": 18, "the rest": 8}, "states_at_the_fermi_level_per_eV_per_atom_of_its_element": {"Y 4d": 0.2, "Ni 3d": 0.3, "Ge 4s": 0.007, "Ge 4p": 0.31}}, "ground_state": {"method": "r²SCAN", "program": "our DFT code", "energy_above_hull_meV_per_atom": 36, "magnetic_order": "none"}, "notes_on_the_results": {"notes": ["Within 1.5 eV of the Fermi level the density of states, per eV and atom and averaged over about 0.1 eV, is highest (2.94) at −1.30 eV. It stays above half of that from −2.78 to −0.98 eV, which reaches beyond those 1.5 eV. Within 1.5 eV of the Fermi level it is lowest (0.17) at +0.85 eV."]}, "run_times": {"this_property": ["Our DFT code, r²SCAN single point with density of states (22 atoms, 6×6×6 k-mesh, 11×11×11 k-mesh for the density of states): 25 s on 16 vCPUs (AMD EPYC)."]}}